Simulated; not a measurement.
{"formula": "MgFe4(PO4)4", "space_group": "P-1", "property": "Bader charges", "method": {"name": "r²SCAN+U (U = 2.5 eV on Fe), with Bader's analysis of the density", "program": "our DFT code", "known_error": "In our tests on over 100 crystals, our DFT code's and VASP's mean charges of an element differed by 0.01 e in the median, and by about 0.3 e at most, in perchlorates, where our DFT code's match a calculation with all the electrons."}, "notes": ["Sites are numbered by element in the order of the structure's list, and are given only where an element's atoms differ by 0.05 e or more.", "A Bader charge is not an oxidation state: in a salt it's usually smaller, and in an alloy it also counts how the atoms share the space.", "Our own script averages the atoms' charges, and gives any maximum of the density on a bond between two like atoms of a non-metal or metalloid to those atoms.", "The remaining notes are on the crystal's structure and ground state.", "In our tests on oxides, the gap in r²SCAN with a U missed measured ones by 0.5 eV on average, and was about as often too wide as too narrow.", "r²SCAN+U can choose the wrong magnetic order, or give one to a crystal that really has none."], "values": {"mean_charges_e": {"Mg": 1.79, "Fe": 1.73, "P": 3.89, "O": -1.52}, "charges_of_unlike_sites_e": {"Fe1": 1.5, "Fe2": 1.97, "O1": -1.57, "O2": -1.47, "O3": -1.59, "O4": -1.52, "O5": -1.45, "O6": -1.5, "O7": -1.57, "O8": -1.47}, "mean_basin_volumes_Å3": {"Mg": 4.7, "Fe": 11.5, "P": 2.8, "O": 17.4}}, "structure": {"cell": {"a": 5.126, "b": 8.257, "c": 8.671, "alpha": 85.71, "beta": 89.14, "gamma": 77.56}, "sites": [["Mg", "1a", 0, 0, 0], ["Fe", "2i", 0.1239, 0.635, 0.0632], ["Fe", "2i", 0.4448, 0.808, 0.5237], ["P", "2i", 0.1113, 0.1974, 0.6409], ["P", "2i", 0.4046, 0.2396, 0.1197], ["O", "2i", 0.0401, 0.172, 0.8116], ["O", "2i", 0.1409, 0.7447, 0.4564], ["O", "2i", 0.2563, 0.1022, 0.117], ["O", "2i", 0.2408, 0.3996, 0.0265], ["O", "2i", 0.2978, 0.3192, 0.6151], ["O", "2i", 0.2865, 0.0373, 0.5773], ["O", "2i", 0.315, 0.7991, 0.9541], ["O", "2i", 0.4336, 0.2933, 0.2844]], "relaxed_in": "r²SCAN+U (U = 2.5 eV on Fe)", "starting_structure": "a calculated one from the Alexandria database"}, "ground_state": {"method": "r²SCAN+U", "program": "our DFT code", "energy_above_hull_meV_per_atom": 86, "magnetic_order": "antiferromagnetic"}, "notes_on_the_results": {"notes": ["The basins leave out 5% of the cell, where the density is under 0.001 electrons per bohr³."]}, "run_times": {"this_property": ["Our DFT code, r²SCAN+U single point with Bader charges (25 atoms, 120 k-points, spin-polarised): 2.0 min on 16 vCPUs (AMD EPYC)."]}}